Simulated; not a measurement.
{"formula": "Ba4Y2Cu6O13", "space_group": "Pmmm", "property": "surface energy and work function", "of": {"face": "(0 1 1)", "terminations": ["Ba, with CuO2 (out of CuO3) at 0.40 Å and Y at 1.17 Å beneath it as cut", "O (out of CuO3), with Cu at 0.97 Å beneath it as cut"]}, "method": {"name": "r²SCAN on a slab", "program": "dft", "known_error": "In our r²SCAN tests on four faces of Fe and Ni, work functions were 0.25 to 1.0 eV too low, and Fe's mean surface energy matched measurement; other magnets' are untested."}, "notes": ["The slab was started in the crystal's magnetic order, and no other was tried at the face.", "The surface stress is rough: in our test on one face of a metal, it went from 0.8 to 1.9 N/m with the mesh and the thickness.", "The moments are sizes, for each element's outermost atoms, however deep those lie. Each is within a sphere whose radius is about 0.4 of its atom's shortest bond, so a change in that bond at the face changes the value by that alone.", "The cut isn't flat, but goes round some atoms.", "The cut breaks 18.4 Ba–O (2.79 to 2.97 Å), 5.5 Cu–O (1.93 to 2.45 Å) and 3.7 Y–O (2.40 Å) bonds per nm², for the two new faces together.", "The slab's two sides differ, so its energy and stress are their means, and any pair of numbers is in the order of the terminations.", "The slab is bare and stoichiometric. A learned potential (PET-OMat) chose its cut and starting positions, from which r²SCAN relaxed it, with its middle held. A reconstruction may have been missed, and no other thickness was tried.", "The remaining notes are on the crystal's structure and ground state.", "r²SCAN binds monovalent Cu in oxides too weakly against divalent Cu and the metal, by about 0.1 eV for each Cu atom in our test against measurement. So it makes Cu₂O unstable against CuO and Cu, though the real one is stable.", "Without a U, r²SCAN can turn an insulating oxide or halide with moments into a metal.", "r²SCAN can give a metal moments that are too large, or that the real one lacks, and can choose the wrong order."], "caution": "The crystal's structure or ground state is in some doubt; see the notes after the results.", "structure": {"cell": {"a": 3.867, "b": 7.659, "c": 11.747}, "sites": [["Ba", "4u", 0, 0.2436, 0.3119], ["Y", "2m", 0, 0.251, 0], ["Cu", "1d", 0.5, 0, 0.5], ["Cu", "1h", 0.5, 0.5, 0.5], ["Cu", "2s", 0.5, 0, 0.1399], ["Cu", "2t", 0.5, 0.5, 0.1404], ["O", "1c", 0, 0, 0.5], ["O", "2q", 0, 0, 0.122], ["O", "2r", 0, 0.5, 0.1218], ["O", "2s", 0.5, 0, 0.3413], ["O", "2t", 0.5, 0.5, 0.3491], ["O", "4v", 0.5, 0.2501, 0.1215]], "relaxed_in": "r²SCAN", "starting_structure": "a calculated one from the Materials Project", "slab": {"atoms": 100, "thickness_A": 12.8, "surface_cell": {"a": 7.73, "b": 14.02, "gamma": 90.0}}}, "values": {"mean_surface_energy_J_per_m2": 1.16, "work_function_eV": [2.77, 5.02], "mean_tensile_surface_stress_averaged_over_directions_N_per_m": 0.8, "outer_atoms_move_out_from_slab_middle_A": [{"Ba": -0.1}, {"O": -0.63}], "moment_within_spheres_of_topmost_atoms_μB": [{"Cu": 0.06}, {"Cu": 0.46}], "their_moment_within_spheres_in_the_crystal_μB": [{"Cu": 0.47}, {"Cu": 0.08}]}, "ground_state": {"method": "r²SCAN", "program": "dft", "energy_above_hull_meV_per_atom": 4, "magnetic_order": "antiferromagnetic"}, "notes_on_the_results": {"notes": ["Another cut of this face gives 1.05 J/m², as the mean of its two sides.", "The remaining notes are on the crystal's structure and ground state.", "Learned potentials relaxed some other structures of this formula and put them higher, and DFT didn't calculate them, so one may still be lower."]}, "run_times": {"this_property": ["The learned potential PET-OMat, first guess at the structure, which DFT may not use (50 atoms): 12 s on 4 vCPUs (Intel Xeon).", "The learned potential PET-OMat, screening and relaxations of candidate slabs, 6 runs: from 8 s (at most 96 atoms) to 5.9 min (at most 137 atoms, 5 faces) on 16 vCPUs (AMD EPYC), summing to 17 min.", "r²SCAN relaxation in a fixed cell, 5 runs (spin-polarised, cell with vacuum): from 1.9 min (50 atoms, 25 k-points, 4 steps) to 21 min (100 atoms, 15 k-points, 15 steps) on 16 vCPUs (AMD EPYC), summing to 47 min.", "r²SCAN single point, 7 runs (spin-polarised): from 2.9 min (50 atoms, 315 k-points) to 13 min (100 atoms, 28 k-points, cell with vacuum) on 16 vCPUs (AMD EPYC), summing to 49 min.", "Together these used 30 vCPU-hours.", "These runs were for 4 cuts of its faces together."]}}